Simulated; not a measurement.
{"formula": "Tl2Ni2NpS4", "space_group": "C2/m", "property": "relaxed structure and formation energy", "method": {"name": "r²SCAN", "program": "dft", "known_error": "On compounds of Pa to Cm in our tests, with or without rVV10, it missed over 50 measured formation enthalpies by 0.07 to 0.08 eV per atom and 147 volumes by 2.2% on average."}, "notes": ["A learned potential took the relaxation's first steps, and DFT finished it. No distortion of lower symmetry was looked for, except any that an order of spins or orbitals brings, so the crystal may be unstable against one.", "The values with spin–orbit coupling rest on a further run, with no atom moved and the spins started along c. All the others leave it out. With Pa to Cm we haven't tested the coupling's effect on the formation energy against measurement, and it can differ much between functionals and between programs.", "The hull is built from a list of measured and predicted phases of these elements, in the same method. Most of those were relaxed by a learned potential and then loosely by DFT, which in a few left the potential's cell as it was.", "In our tests the cohesive energies of 22 transition metals missed by 0.4 eV per atom on average, and a compound carries its elements' errors in proportion.", "In our tests the cohesive energies of Th to Cm missed by up to 1 eV per atom.", "Without spin–orbit coupling, which lowers free atoms of Tl, Pb, Bi and Po, the cohesive energy is too high.", "A label such as S1 counts that element's sites, in the structure's order.", "Our list of phases has no other structure of this formula, so none was compared.", "A partly filled 5f shell has several states in r²SCAN, and a calculation can end in one that is up to 0.1 eV per atom above the lowest, with another gap and another ranking of the magnetic orders.", "The moments on neptunium are the spins alone, without the orbital moment, which opposes the spin and is usually as large or larger. The real moments on neptunium, and their order, may be quite different, or they may vanish.", "Neptunium has no stable isotope, so this crystal is radioactive.", "r²SCAN can choose the wrong magnetic order, or give one to a crystal that really has none."], "values": {"formation_energy_eV_per_atom": -0.914, "energy_above_hull_meV_per_atom": 34, "cohesive_energy_eV_per_atom": 4.21, "band_gap_eV": 0.4, "gap_is_direct": false, "least_direct_gap_eV": 0.45, "density_g_per_cm3": 7.38, "volume_Å3_per_atom": 22.28, "magnetic_order": "antiferromagnetic", "kind_of_order_is_decided_in_this_method": true, "net_moment_μB_per_formula_unit": 0.0, "formation_energy_with_spin_orbit_eV_per_atom": -0.874, "band_gap_with_spin_orbit_eV": 0.38, "dimensions_of_bonding": 3, "is_polar": false, "nearest_neighbours_Å": {"Ni–S": 2.3, "Np–S": 2.69, "Tl–S": 3.17}, "neighbours": {"Tl": "7 S at 3.17 to 3.56 Å, 3 Ni (1 at 3.46 and 2 at 3.67 Å) and 1 Tl at 3.71 Å", "Ni": "4 S (1 at 2.30 and 3 at 2.32 Å), 2 Ni at 2.55 Å, 2 Np at 3.32 Å and 1 Tl at 3.46 Å [NiS₄ tetrahedron, angles 106 to 113°]", "Np": "6 S (2 at 2.69 and 4 at 2.72 Å) [NpS₆ octahedron, angles 86 to 94°]", "S1": "3 Ni (1 at 2.30 and 2 at 2.32 Å), 1 Np at 2.69 Å and 3 Tl (2 at 3.20 and 1 at 3.52 Å)", "S2": "1 Ni at 2.32 Å, 2 Np at 2.72 Å and 4 Tl (2 at 3.17 and 2 at 3.56 Å)"}, "shortest_distances_of_other_pairs_Å": {"Np–Np": 3.85}, "lowest_mixture_of_other_formulas": [{"formula": "Tl4NpS4", "space_group": "C2/m", "share_of_atoms": 0.5, "formation_energy_eV_per_atom": -0.99, "structure_is_from": "Alexandria"}, {"formula": "Ni3S2", "space_group": "R32", "share_of_atoms": 0.347, "formation_energy_eV_per_atom": -0.432, "structure_is_from": "the Materials Project"}, {"formula": "Np2S3", "space_group": "Pnma", "share_of_atoms": 0.139, "formation_energy_eV_per_atom": -2.181, "structure_is_from": "the Materials Project"}, {"formula": "Ni", "share_of_atoms": 0.014}], "energy_above_that_mixture_meV_per_atom": 34}, "structure": {"cell": {"a": 14.17, "b": 3.853, "c": 7.755, "beta": 108.76}, "sites": [["Tl", "4i", 0.1381, 0, 0.5714], ["Ni", "4i", 0.31, 0, 0.0054], ["Np", "2a", 0, 0, 0], ["S", "4i", 0.1985, 0, 0.1648], ["S", "4i", 0.4677, 0, 0.2221]], "relaxed_in": "r²SCAN", "before_relaxation": {"source": "a calculated one from the Alexandria database", "space_group": "C2/m", "cell": {"a": 13.971, "b": 3.852, "c": 7.739, "beta": 107.9}, "sites": [["Tl", "4i", 0.1412, 0, 0.58], ["Ni", "4i", 0.3151, 0, 0.0062], ["Np", "2a", 0, 0, 0], ["S", "4i", 0.1966, 0, 0.1556], ["S", "4i", 0.4724, 0, 0.2186]]}}, "notes_on_the_results": {"notes": ["Through its 7 S, Tl shares faces with 3 Tl and 1 Np, edges with 4 Tl, 3 Ni and 1 Np, and corners with 7 Ni and 6 Np. Through its 4 S, Ni shares edges with 3 Tl, 2 Ni and 2 Np, and corners with 7 Tl, 2 Ni (Ni–S–Ni 113°) and 1 Np. Through its 6 S, Np shares faces with 2 Tl, edges with 2 Tl, 4 Ni and 2 Np, and corners with 12 Tl and 2 Ni.", "The formation energy is relative to hcp Tl, ferromagnetic fcc Ni, α-Np and orthorhombic S₈.", "In its magnetic order, a distortion strains the crystal by up to 0.7% and shifts atoms by up to 0.09 Å, which is averaged out in the structure that is given. Before that averaging, Ni has 4 S at 2.29 to 2.35 Å.", "Its gap is called direct or indirect in the zone of the magnetic cell, which is twice as large as the crystal's primitive cell and folds its bands. r²SCAN puts the filled 5f levels of neptunium too high and the empty ones too low, so the real gap may be much wider than r²SCAN's.", "Spin–orbit coupling changes the gap by at most a third, and on average narrows the direct gaps by under a third of the least one, so the bands are taken not to be inverted by it."]}, "run_times": {"relaxation_and_ground_state": ["The learned potential PET-OMat, first guess at the structure, which DFT may not use (9 atoms): 12 s on 4 vCPUs (AMD EPYC).", "r²SCAN single point, 4 runs (9 atoms, spin-polarised): from 1.7 min (60 k-points) to 2.9 min (160 k-points, light settings) on 4 vCPUs (Intel Xeon), summing to 9.0 min.", "r²SCAN single point, 13 runs (spin-polarised, light settings): from 24 s to 3.4 min (both of those: 18 atoms, 80 k-points) on 16 vCPUs (Intel Xeon), summing to 20 min.", "r²SCAN relaxation, 9 runs (spin-polarised): from 73 s (9 atoms, 200 k-points, 2 steps) to 44 min (18 atoms, 120 k-points, 18 steps) on 16 vCPUs (Intel Xeon), summing to 1.8 h.", "r²SCAN single point with band energies, 4 runs (18 atoms, spin-polarised): from 66 s (36 k-points, bands at 15 k-points) to 4.7 min (120 k-points, bands at 150 k-points) on 16 vCPUs (Intel Xeon), summing to 12 min.", "r²SCAN+SOC single point with band energies, 2 runs (18 atoms, 36 k-points): 17 min (bands at 15 k-points) and 50 min (with a search for the band edges over many further k-points) on 16 vCPUs (Intel Xeon).", "Together these used 55 vCPU-hours."]}}